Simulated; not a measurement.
{"formula": "Pt4SnSb3", "space_group": "Pmm2", "property": "optical response and colour of a metal", "method": {"name": "r²SCAN", "program": "dft", "known_error": "In our tests on 21 metals, its reflectance near 633 nm missed the measured one by 4 percentage points in the median, but by 19 to 28 in copper, TiN and AuAl₂, and in an earlier test by 38 in VN."}, "notes": ["The spectrum is that of independent particles, without local fields or spin–orbit coupling. The free electrons' damping isn't calculated, but taken as 0.1 eV. The transitions between bands are smeared by 0.1 eV, and their lifetimes, which would smooth peaks and dips, are left out.", "A reflectance is a flat surface's at normal incidence, and the colour is that of its mirror reflection in daylight. They and ε are means over polarisations. The film is free-standing and has that mean ε, and the sunlight is AM1.5G. The sphere is far smaller than the wavelength, and a value for a range is a mean over photon energy.", "The lowest plasmon is taken as the first energy at which ε₁ rises through zero with an ε₂ under 2, or under 5 if that zero is sharp. The strongest peak of energy loss can lie far higher. Over 8 eV ε₁ often grazes zero, so the plasmon can be many eV wide, and another zero could have counted. Its energy hasn't been tested against measurement."], "structure": {"cell": {"a": 4.167, "b": 5.505, "c": 7.222}, "sites": [["Pt", "2g", 0, 0.2505, 0], ["Pt", "2h", 0.5, 0.2496, 0.4987], ["Sn", "1a", 0, 0, 0.3321], ["Sb", "1b", 0, 0.5, 0.6641], ["Sb", "1c", 0.5, 0, 0.8329], ["Sb", "1d", 0.5, 0.5, 0.1688]], "relaxed_in": "r²SCAN", "starting_structure": "a guess, made by putting other elements into another crystal's structure, and relaxing or resizing it with learned potentials"}, "values": {"unscreened_plasma_energy_of_free_electrons_eV": 5.42, "least_unscreened_plasma_energy_over_polarisations_eV": 5.15, "polarisation_of_plasmon_and_onset": "none, as they are those of the mean ε", "lowest_plasmon_eV": 15.8, "interband_onset_eV": null, "reflectance_percent": {"450 nm": 59, "550 nm": 66, "633 nm": 65, "650 nm": 66}, "permittivity_at_633_nm": {"ε1": -11, "ε2": 19}, "interband_ε2": {"0.5 eV": 100, "0.75 eV": 50, "1 eV": 37, "1.25 eV": 32, "1.5 eV": 29, "2 eV": 19, "3 eV": 8.2, "5 eV": 8.8}, "plasmonic_quality_−ε1/ε2_at_633_nm": 0.58, "colour_CIELAB": {"L*": 85, "a*": -3, "b*": 6, "C*": 6}, "sunlight_absorbed_by_an_opaque_piece_percent": 31, "daylight_through_a_10_nm_film_percent": 24, "width_of_hyperbolic_range_eV": 0.0, "absorption_of_a_small_sphere_in_water_um2_per_um3": {"400 to 700 nm": 20, "700 to 1350 nm": 4.0}, "mean_interband_ε2_from_800_to_2500_nm": 44}, "ground_state": {"method": "r²SCAN", "program": "dft", "energy_above_hull_meV_per_atom": 8, "magnetic_order": "none"}, "notes_on_the_results": {"notes": ["The DFT code found the electrons' ground state again for the spectrum, with its own PAW datasets, at the structure that an earlier build had relaxed. The spectrum's ε₁ includes, at each photon energy, the part from the empty bands above those that are summed, and from the atoms' cores where their datasets allow that.", "The free electrons' plasma energy is 5.42 eV (5.7 along a, 5.1 along b and 5.4 along c). The mean ε₁ first rises through zero at 3.63 eV, but with an ε₂ of 8.2 that is too damped to count as a plasmon. The lowest zero that is sharp, or has little loss, is the plasmon at 15.80 eV.", "The mean ε₂ of the transitions between bands is already over 1 at 0.3 eV, the lowest energy that is looked at, so no onset is given. A clear window, in which it stays under 1 just above the plasmon, is looked for only where the plasmon lies under 5 eV.", "At 633 nm, by axis, ε is −16 + 20i along a, −3.7 + 16i along b and −14 + 21i along c. Depending on the polarisation, it reflects 71% along a, 55% along b and 69% along c, a contrast of 16 points.", "The absorption of a small sphere of it in water has no strong, clear peak between 0.5 and 5 eV, but rises to 58 μm² per μm³ by 5 eV. The sphere's plasmon needs ε₁ near −3.5 and a small ε₂.", "From 3.27 eV to 5.13 eV, ε₁ is negative for one polarisation and positive for another. But to count as hyperbolic it has to be larger in size than ε₂ in both, and no such range is 0.05 eV wide. Within that stretch it comes nearest at 3.41 eV, where ε is −2.1 + 9.4i along a, 1.4 + 5.2i along b and −2.5 + 9.5i along c."]}, "run_times": {"this_property": ["r²SCAN single point with independent-particle optics (8 atoms, 360 k-points, 70 empty bands, k·p interpolation between 180 of the k-points): 3.1 min on 16 vCPUs (Intel Xeon)."]}}